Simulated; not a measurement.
{"property": "capture of carriers at a defect's level", "host": "zinc-blende ZnS", "formula": "ZnS", "space_group": "F-43m", "defect": "N on a site of S", "symbol": "N_S", "level": "(0/-1)", "series": ["Capture at the levels of N_S in zinc-blende ZnS", "Capture at the (0/-1) level of N_S in zinc-blende ZnS, alone and with a neighbouring defect", "Capture at the (0/-1) level of defects on a site of S in zinc-blende ZnS", "Capture at the (0/-1) level of N on an anion's site, in several hosts"], "method": "Every value is calculated by DFT, and not measured, in our plane-wave PAW DFT code. Each is under its method's name: the screened hybrid HSE06; DD-r²SCAN, which is r²SCAN with a share of 1/ε∞ = 0.184 of unscreened exact exchange; the middle-range hybrid HISS; or plain r²SCAN, whose gap is too narrow. The cell has 216 sites, on r²SCAN's lattice, with one mean-value k-point and smooth cutoffs centred on 480 eV (HSE06 and HISS) and 510 eV (DD-r²SCAN and r²SCAN). Each charge's start came from a search of many sites, shapes and spins in r²SCAN and HSE06. HSE06 relaxed those starts. To find two states that a downhill path joins, one charge's structure is then given the other charge and relaxed. Each method relaxed both states at those spins, and followed each along the line through the minima, with closed shells kept unpolarised. Lower electronic states were searched for at both minima's structures, and not at the other points. The points take a looser SCF tolerance than the default, which moved a test's energy by under 0.2 meV. Where the carrier leaves its orbital on the defect, the difference of the two curves is extended as a straight line. Levels have Kumagai and Oba's correction (Phys. Rev. B 89, 195205), and count from that method's own band edges. The ions beyond the cell are added, as a second vibration that a point charge displaces, to the relaxation energies, Huang–Rhys factors, light, barriers and cross-sections. Cross-sections follow Alkauskas, Yan and Van de Walle (Phys. Rev. B 90, 075202), on each method's anharmonic curves. All take HSE06's electron–phonon coupling with the bands within 26 meV of the edge, uncorrected for the cell's charge, and a point charge's Sommerfeld factor at HSE06's harmonic mean mass. That analysis is by our own code. There is no spin–orbit coupling, dispersion term, vibrational entropy or narrowing of the gap by vibrations.", "lab_check": {"result": "This kind missed most of the marks that were set before it was compared with measurements. Only its levels passed. The figures are HSE06's, mostly for Si, Ge and GaN, and no gate oxide or silicon nitride was checked.", "levels": "Passed in HSE06 and DD-r²SCAN, and missed in the other two. 55 of 57 were found, and missed by 0.13 eV on average (10% of the gap), and by up to 0.67. DD-r²SCAN's missed by 0.13, HISS's by 0.18 and r²SCAN's by 0.28. Differences within a host missed by 0.14 eV, which is 90% of their mean size, though those over 0.2 eV had the right sign in 93% of pairs. The only three in oxides (Ga₂O₃ and ZnO) were all about 0.4 eV too shallow (34 to 71% of their depth). HSE06's gaps of GaN and AlN are 8% too narrow, and the other hybrids' 5 to 16% too wide. Oxides' gaps may be further off.", "relaxation_energies": "Missed. 20 were too large by 0.17 eV on average (53% of the measured mean), as an offset and not a factor, and the other hybrids' were larger still. In GaN about 0.07 eV of that comes from how the measured ones are defined. Changes within a host were good to 28%, and those over 0.1 eV had the right sign in 96% of pairs. Ten phonon energies were 37% too low, largely as they leave out the ions beyond the cell.", "light": "Missed. All 16 energies were too low, by 0.45 eV on average (17%; DD-r²SCAN's missed by 12% and HISS's by 11%) and by up to 1.3 in ZnO, though changes over 0.2 eV within a host all had the right sign. Ten widths in GaN were within 11% on average, but their order was unreliable.", "cross_sections": "Missed badly. 30 of 44 got a value. The 16 that release under three times their relaxation energy were off by a median factor of 10, and by up to 10⁵. The other 14 were off by a median factor of about 6,000, and by up to 10¹⁰ or more, nearly all too low, as were all 7 at attractive centres.", "barriers": "Missed. The cross-sections' own had a value for only 11, which missed by 0.02 eV on average, or as much as their size. Of the 16 classical barriers on the curves, 8 were under 0.1 eV, and the rest were 0.12 to 2.3 eV. So a high barrier or a small cross-section here doesn't show that the real capture is slow."}, "known_error": "A random sample, of 69 levels of 25 defects, was repeated in HSE06 in a cell about twice as large, at one k-point. In gaps over 2 eV the levels moved by 0.3% of the gap on average, the relaxation energies by 1.5% of their mean and the barriers by 5% of theirs. In narrower gaps those were 1.3%, 7% and 27%, the last mostly in a few cases. Cross-sections typically moved under twofold, but at worst by over 10⁵ (in Ge). By the later, fuller set of those repeats, about one in nine distances between the minima, and one in seven Huang–Rhys factors, moved by 10% or more. Searching 26 crossings in all coordinates changed their barriers by about 20% of their mean, and lowered 5 by over 0.1 eV. In a small cell, VASP's HSE06 repeated 172 sums of the two relaxation energies to 0.3% of their mean in the wider gaps, and to 0.5% in the narrower. In one more it ended in another electronic state, and was 55% higher. A barrier that rests on an extended curve is rough. Searching 47 defects again, with three times the random moves, found a state that was over 0.1 eV lower at 5 of their 154 stable charges (3%), all in oxides.", "definitions": "Q is the mass-weighted distance along the straight line from the higher charge's minimum (x = 0) to the lower's (x = 1). A charge's relaxation energy is its energy at the other's structure above its own minimum. Its phonon energy is from the cell's curvature along Q about that minimum, and its Huang–Rhys factor counts the phonons in its relaxation. A barrier on the curves is the least classical energy at which the two states meet, with the carrier at its band's edge. Tunnelling or a crossing off the line can make a real activation energy far lower, and a repulsive centre's field adds to it. Marcus's is (released − λ)²/4λ, for the mean relaxation energy λ, where the two are within twofold. A capture is inverted if it releases more than the final charge's relaxation energy. Light's energies are vertical ones, between the level and that band's edge. They're given where they lie in the gap and both charges keep the carrier on the defect, and don't show that it glows. A width is at half height, for a Gaussian. It takes one vibration along the line for all those in the cell, and so is narrower than they would give wherever soft and stiff ones both take part. A cross-section is for direct capture by many phonons alone, into one final structure, and is the coefficient over √(3kT/m), with the density-of-states mass. It leaves out capture through excited or hydrogen-like states, other vibrations, Auger capture and light, so a real one can be far larger. The carrier is taken to be in its band, though many oxides trap holes by themselves. A host's atom between the sites, with an empty site beside it, has sometimes just swung aside by about 1 Å, with its bonds whole. A small v is a vacancy.", "notes_with_values_in_HSE06_unless_they_name_another_method": ["Some of these results are doubtful; see the notes after them."], "band_gap_eV": {"HSE06": 3.38, "DD-r²SCAN": 3.94, "HISS": 3.92, "r²SCAN": 2.71}, "level_above_valence_band_eV": {"HSE06": 0.26, "DD-r²SCAN": 0.57, "HISS": 0.67, "r²SCAN": -0.16}, "distance_between_the_minima_u½Å": {"HSE06": 6.61, "DD-r²SCAN": 6.93, "HISS": 7.33, "r²SCAN": 5.78}, "longest_move_of_an_atom_Å": {"HSE06": 0.72, "DD-r²SCAN": 0.76, "HISS": 0.8, "r²SCAN": 0.64}, "part_of_each_relaxation_energy_from_ions_beyond_the_cell_eV": 0.08, "states": [{"charge": 0, "net_spin_μB": 1, "structure_in_HSE06": "One N lies 0.36 Å from a 4-fold site of S, with 3 Zn at 1.97 Å.", "relaxation_is_a_rough_one_from_an_extended_curve_in": "HSE06, DD-r²SCAN, HISS and r²SCAN", "relaxation_energy_eV": {"HSE06": 0.45, "DD-r²SCAN": 0.6, "HISS": 0.77, "r²SCAN": 0.18}, "phonon_energy_meV": {"HSE06": 10, "DD-r²SCAN": 11, "HISS": 12, "r²SCAN": 7}, "Huang_Rhys_factor": {"HSE06": 38.0, "DD-r²SCAN": 51.0, "HISS": 61.0, "r²SCAN": 15.0}}, {"charge": -1, "net_spin_μB": 0, "structure_in_HSE06": "One N lies on a 4-fold site of S, with 4 Zn at 1.95 Å.", "relaxation_energy_eV": {"HSE06": 1.86, "DD-r²SCAN": 1.93, "HISS": 2.06, "r²SCAN": 1.55}, "phonon_energy_meV": {"HSE06": 38, "DD-r²SCAN": 38, "HISS": 39, "r²SCAN": 37}, "Huang_Rhys_factor": {"HSE06": 49.0, "DD-r²SCAN": 50.0, "HISS": 53.0, "r²SCAN": 42.0}}], "electron_capture": {"reaction": "N_S(0) + e⁻ → N_S(-1)", "centre": "neutral", "energy_released_eV": {"HSE06": 3.12, "DD-r²SCAN": 3.37, "HISS": 3.25, "r²SCAN": 2.87}, "emitted_light_eV": {"HSE06": 1.26, "DD-r²SCAN": 1.43, "HISS": 1.19, "r²SCAN": 1.31}, "its_width_at_0_K_eV": {"HSE06": 0.34, "DD-r²SCAN": 0.32, "HISS": 0.31, "r²SCAN": 0.38}, "doubts_on_the_cross_section": "The coupling along the line is very weak, as it is where symmetry forbids it, so other vibrations, or a band just past the edge, may carry the capture.", "direct_multiphonon_cross_section_at_300_K_cm²": {"HSE06": 3e-24, "DD-r²SCAN": "under 1e-24", "HISS": 1.3e-24, "r²SCAN": 7.3e-24}, "in_HSE06": {"coupling_eV_per_u½Å": 0.0017, "coupling_taken_at": "N_S(0)", "Sommerfeld_factor_at_300_K": 1.0, "coefficient_at_300_K_cm³_per_s": 7.8e-17, "cross_section_cm²": {"150 K": "under 1e-24", "450 K": 2.3e-22}}}, "hole_capture": {"reaction": "N_S(-1) + h⁺ → N_S(0)", "centre": "attractive", "energy_released_eV": {"HSE06": 0.26, "DD-r²SCAN": 0.57, "HISS": 0.67, "r²SCAN": -0.16}, "barrier_rests_on_an_extended_curve_in": "HSE06, DD-r²SCAN, HISS and r²SCAN", "barrier_on_the_curves_eV": {"HSE06": 0.04, "DD-r²SCAN": 0.0, "HISS": 0.01}, "absorbed_light_that_frees_the_carrier_eV": {"HSE06": 2.12, "DD-r²SCAN": 2.51, "HISS": 2.73, "r²SCAN": 1.4}, "doubts_on_the_cross_section": "A value over 4.1e-14 cm² passes what s-wave scattering allows at 300 K, so it only shows that the capture is very fast.", "direct_multiphonon_cross_section_at_300_K_cm²": {"HSE06": 3.5e-13, "DD-r²SCAN": 1.5e-12, "HISS": 1.3e-12, "r²SCAN": 5.7e-15}, "its_range_among_the_hybrids_in_decades": 0.6, "in_HSE06": {"coupling_eV_per_u½Å": 0.016, "coupling_taken_at": "N_S(0)", "Sommerfeld_factor_at_300_K": 12.0, "coefficient_at_300_K_cm³_per_s": 4e-06, "cross_section_cm²": {"150 K": 3.8e-13, "450 K": 3e-13}, "its_activation_energy_near_300_K_eV": -0.01}}, "agreement_between_methods": {"the_level_lies": {"in the gap's lower half": "HSE06, DD-r²SCAN and HISS", "outside the gap": "r²SCAN"}, "the_lower_barrier_on_the_curves_is": {"the hole's": "HSE06, DD-r²SCAN, HISS and r²SCAN"}, "the_electron's_capture_is": {"inverted": "HSE06, DD-r²SCAN, HISS and r²SCAN"}, "the_hole's_capture_is": {"not inverted": "HSE06, DD-r²SCAN, HISS and r²SCAN"}, "range_of_λ_among_the_hybrids_as_percent_of_its_mean": 20}, "atoms_in_HSE06": {"orbital_that_takes_the_carrier": "By Löwdin's projections at x = 0.43 and one k-point, which can make like atoms differ, it has 66% on N1 (mostly p) and 6% on Zn4 (mostly p), and 1% on the half of the atoms that is furthest from the defect.", "bonds_and_near_distances_that_change_most_Å_from_0_to_-1": ["Zn4–N1 3.036 → 1.949", "Zn4–S6 2.265 → 2.417", "Zn4–S4 2.265 → 2.417", "S5–Zn4 2.265 → 2.416", "S3–Zn2 2.377 → 2.417", "S2–Zn3 2.377 → 2.417"], "columns": "atom | place at x = 0, in Å from the defect's middle | move to x = 1, in Å | moments at x = 0 and 1, in μB | Bader charges likewise", "nearest_atoms": ["N1 | 0.00 0.00 0.00 | -0.21 -0.21 -0.21 | 0.77 0.00 | -1.14 -1.51", "Zn1 | 0.99 -1.37 0.99 | -0.08 0.04 -0.08 | 0.03 0.00 | 1.03 1.03", "Zn2 | 1.00 1.00 -1.37 | -0.08 -0.08 0.04 | 0.03 0.00 | 1.03 1.03", "Zn3 | -1.37 1.00 1.00 | 0.04 -0.08 -0.08 | 0.03 0.00 | 1.03 1.03", "Zn4 | -1.75 -1.75 -1.75 | 0.42 0.42 0.42 | 0.03 0.00 | 0.97 1.03", "S1 | 2.46 -0.21 2.46 | -0.03 -0.02 -0.03 | 0.02 0.00 | -0.97 -0.99", "S2 | -0.21 2.46 2.46 | -0.02 -0.03 -0.03 | 0.02 0.00 | -0.97 -0.98", "S3 | 2.46 2.46 -0.21 | -0.03 -0.03 -0.02 | 0.02 0.00 | -0.97 -0.98", "S4 | -2.90 -0.18 -2.90 | 0.05 -0.05 0.05 | 0.01 0.00 | -0.97 -0.98", "S5 | -2.90 -2.90 -0.18 | 0.05 0.05 -0.05 | 0.01 0.00 | -0.97 -0.99", "S6 | -0.18 -2.90 -2.90 | -0.05 0.05 0.05 | 0.01 0.00 | -0.97 -0.98"]}, "curves_in_HSE06": {"columns": "x | Q in u½Å | the cell's energy in eV above its own minimum, of N_S(0) | of N_S(-1). Brackets mark a point that the curve leaves out, as one charge's electrons are changing their state there or before it, and a dash one that wasn't obtained.", "points": ["-1.66 | -10.95 | 2.402 | 5.751", "-1.24 | -8.21 | 1.278 | 4.452", "-0.83 | -5.47 | 0.519 | 3.405", "-0.41 | -2.74 | 0.114 | 2.554", "0.00 | 0.00 | 0.000 | 1.776", "0.14 | 0.94 | 0.010 | 1.500", "0.29 | 1.89 | 0.037 | 1.215", "0.43 | 2.83 | 0.074 | 0.921", "0.57 | 3.78 | 0.112 | 0.623", "0.71 | 4.72 | 0.140 | 0.339", "0.86 | 5.66 | (0.129) | 0.106", "1.00 | 6.61 | (0.103) | 0.000", "1.18 | 7.77 | (0.408) | 0.280", "1.25 | 8.24 | (0.762) | 0.638", "1.34 | 8.85 | – | 1.463", "1.42 | 9.38 | – | 2.678"]}, "host_crystal": {"primitive_cell_Å": ["2.6951 -2.6951 0.0000", "-2.6951 0.0000 -2.6951", "2.6951 2.6951 0.0000"], "supercell_matrix": [[-3, 0, 3], [-3, 0, -3], [-3, -6, -3]], "nearest_image_Å": 16.2, "means_over_directions_in_r²SCAN": {"optical_permittivity": 5.43, "static_permittivity": 8.53, "mean_longitudinal_optical_phonon_meV": 42}, "masses_of_one_band_and_valley_in_HSE06": {"electron": {"density_of_states": 0.2, "harmonic_mean": 0.2}, "hole": {"density_of_states": 1.0, "harmonic_mean": 0.39}}}, "notes_on_the_results": {"notes_with_values_in_HSE06_unless_they_name_another_method": ["In HSE06, DD-r²SCAN, HISS and r²SCAN an atom moves by over 0.6 Å, so one straight vibration describes the change only roughly.", "In r²SCAN the level lies outside the gap, so one of the two charges would give up its carrier to a band."]}, "run_times": ["HSE06 relaxation and search for lower electronic states in our DFT code, 3 runs (216 atoms): 40 to 83 s each on one H100.", "HSE06 in our DFT code: both charges' relaxations, the points of both curves, and the searches for lower electronic states (216 atoms): 503 s on one H100.", "HSE06 relaxation of the perfect supercell, and band edges in the primitive cell, in our DFT code (216 atoms): 15 s on one H100.", "HSE06 electron–phonon couplings with the band edges in our DFT code (216 atoms): 277 s on one H100.", "DD-r²SCAN in our DFT code: both charges' relaxations, the points of both curves, and the searches for lower electronic states (216 atoms): 606 s on one H100.", "DD-r²SCAN relaxation of the perfect supercell, and band edges in the primitive cell, in our DFT code (216 atoms): 18 s on one H100.", "HISS in our DFT code: both charges' relaxations, the points of both curves, and the searches for lower electronic states (216 atoms): 577 s on one H100.", "HISS relaxation of the perfect supercell, and band edges in the primitive cell, in our DFT code (216 atoms): 25 s on one H100.", "r²SCAN in our DFT code: both charges' relaxations, the points of both curves, and the searches for lower electronic states (216 atoms): 2,917 s on 32 vCPUs (AMD EPYC 9755).", "r²SCAN relaxation of the perfect supercell, and band edges in the primitive cell, in our DFT code (216 atoms): 54 s on 32 vCPUs (AMD EPYC 9755)."]}